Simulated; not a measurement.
{"formula": "AgBiCdF6", "space_group": "P-6", "property": "spin–orbit splittings at the band edges", "method": {"name": "r²SCAN with spin–orbit coupling", "program": "dft", "known_error": "In our tests on 11 semiconductors with no atom heavier than tellurium, r²SCAN's split-off energies were typically 5% under the measured ones (in Carrier and Wei, arXiv:cond-mat/0403409), while its gaps are usually too narrow, and its spin splittings have had only one test against measurement (Sakano et al., arXiv:1205.3005)."}, "notes": ["The bands, and so the gap, were made self-consistent with spin–orbit coupling, with no atom moved.", "Coordinates of k are in the reciprocal axes of the conventional cell.", "The remaining notes are on the crystal's structure and ground state.", "r²SCAN puts Cu's and Ag's filled d levels too high, so such a compound's gap is typically 1 to 2 eV too narrow, and can close.", "With spin–orbit coupling a gap in r²SCAN is usually too narrow, so it needn't be nearer the real one than the gap without."], "values": {"r²SCAN_gap_without_the_coupling_eV": 3.62, "r²SCAN_gap_with_the_coupling_eV": 3.12, "valence_top_at": "H", "conduction_bottom_at": "near k = (0.04, 0.46, 0)", "valence_spin_splitting_meV": 140, "conduction_spin_splitting_meV": 19, "conduction_spin_splitting_coefficient_α_eV_Å": 0.2}, "structure": {"cell": {"a": 6.187, "c": 3.547}, "sites": [["Ag", "1a", 0, 0, 0], ["Bi", "1c", "1/3", "2/3", 0], ["Cd", "1f", "2/3", "1/3", 0.5], ["F", "3j", 0.413, 0.0848, 0], ["F", "3k", 0.0896, 0.7045, 0.5]], "relaxed_in": "r²SCAN", "starting_structure": "a calculated one, made by putting other elements into a structure from the Materials Project or the Crystallography Open Database and relaxing it with the learned potential PET-OMat"}, "ground_state": {"method": "r²SCAN", "program": "dft", "energy_above_hull_meV_per_atom": 0, "magnetic_order": "none"}, "notes_on_the_results": {"notes": ["Without the coupling, neither edge is a threefold level that lies clear of the other bands, so no split-off energy is given.", "Spins at the valence edge: the band's two branches lie 142 meV apart, with their spins along [0 0 1]. The edge is a valley away from the k-points at which time reversal makes them meet, so it has no linear coefficient. Of such points the band comes nearest to the edge at L, 33 meV lower, near which its branches part by 2αk, with α of 0.28 eV Å roughly along [0 1 0] and next to nothing across it.", "Spins at the conduction edge: the band's two branches lie 19 meV apart. The edge lies 0.049 Å⁻¹ from M, where time reversal makes them meet, and 3.2 meV lower than the band there. Near M they part by 2αk, with a linear coefficient α of 0.20 eV Å along [1 3 0], 0.07 along [0 0 1], and next to nothing at right angles to both. The spins keep mostly to one axis, along [0 0 1]. Their component along it makes up 93% of their squared length, with each direction of k weighted by its splitting squared. But the spin–orbit field that splits the branches keeps less to one axis than the spins do, since they follow it more fully along some axes than along others. The field's share, which is the largest α² over the sum of α² along α's three principal axes, is 89%, and counts as the overall share. Rashba's pattern makes up 66% of the spins' squared length, with the same weights.", "The remaining notes are on the crystal's structure and ground state.", "The crystal's relaxation began in space group P3 with 9 atoms in the primitive cell, and ended within 0.03 Å of the higher symmetry of space group P-6."]}, "run_times": {"this_property": ["r²SCAN+SOC single point with band energies (9 atoms, 112 k-points, with a search for the band edges over many further k-points): 14 s on 16 vCPUs (Intel Xeon)."]}}